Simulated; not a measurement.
{"formula": "Y6GeAs3S2", "space_group": "C2/m", "property": "Bader charges", "method": {"name": "r²SCAN, with Bader's analysis of the density", "program": "our DFT code", "known_error": "In our tests on over 100 crystals, our DFT code's and VASP's mean charges of an element differed by 0.01 e in the median, and by about 0.3 e at most, in perchlorates, where our DFT code's match a calculation with all the electrons."}, "notes": ["Sites are numbered by element in the order of the structure's list, and are given only where an element's atoms differ by 0.05 e or more.", "A Bader charge is not an oxidation state: in a salt it's usually smaller, and in an alloy it also counts how the atoms share the space.", "Our own script averages the atoms' charges, and gives any maximum of the density on a bond between two like atoms of a non-metal or metalloid to those atoms.", "Electrons between the atoms, as in an electride, count as an atom's unless the density has a maximum there."], "values": {"mean_charges_e": {"Y": 1.8, "Ge": -2.04, "As": -1.88, "S": -1.56}, "charges_of_unlike_sites_e": {"Y1": 1.8, "Y2": 1.85, "Y3": 1.75}, "mean_basin_volumes_Å3": {"Y": 15.6, "Ge": 33.9, "As": 32.9, "S": 29.2}}, "structure": {"cell": {"a": 17.695, "b": 4.07, "c": 8.131, "beta": 103.25}, "sites": [["Y", "4i", 0.1652, 0, 0.0807], ["Y", "4i", 0.1659, 0, 0.5847], ["Y", "4i", 0.4997, 0, 0.7522], ["Ge", "2a", 0, 0, 0], ["As", "2c", 0, 0, 0.5], ["As", "4i", 0.3314, 0, 0.169], ["S", "4i", 0.3309, 0, 0.6617]], "relaxed_in": "r²SCAN", "starting_structure": "a calculated one from the Alexandria database"}, "ground_state": {"method": "r²SCAN", "program": "our DFT code", "energy_above_hull_meV_per_atom": 16, "magnetic_order": "none"}, "run_times": {"this_property": ["Our DFT code, r²SCAN single point with Bader charges (12 atoms, 288 k-points): 18 s on 16 vCPUs (Intel Xeon)."]}}